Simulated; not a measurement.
{"formula": "ZnPd3O6", "space_group": "Cmmm", "property": "effective masses", "method": {"name": "r²SCAN without spin–orbit coupling or phonons, as the bare bands' conductivity masses, averaged over each edge's carriers at 300 K", "program": "The DFT code and BoltzTraP2 26.3.1"}, "notes": ["A carrier's mass is the harmonic mean over directions.", "The distance to the next band is the least at one k-point, among the states within 0.1 eV of the edge.", "Coordinates of k are in the reciprocal axes of the conventional cell.", "The remaining notes are on the crystal's structure and ground state.", "The gap of an oxide of Zn, Cd, In or tetravalent Sn in r²SCAN is often half the real one."], "caution": "Some of these results are doubtful; see the notes after them.", "values": {"electron_mass_mₑ": 0.66, "electron_masses_by_direction_mₑ": {"along b": 0.43, "along a": 0.71, "along c": 1.3}, "electron_density_of_states_mass_mₑ": 0.66, "effective_density_of_conduction_states_at_300_K_per_cm3": 1.4e+19, "conduction_bottom_at": "zone-boundary point k = (0, 0, 0.5)", "distance_to_the_next_conduction_band_eV": 0.27, "hole_mass_mₑ": 1.3, "hole_masses_by_direction_mₑ": {"along c": 0.52, "along a": 3.6, "along b": 16}, "hole_density_of_states_mass_mₑ": 2.7, "effective_density_of_valence_states_at_300_K_per_cm3": 1.1e+20, "valence_top_at": "zone-boundary point k = (0, 1, 0.5)", "distance_to_the_next_valence_band_eV": 0.95}, "structure": {"cell": {"a": 7.117, "b": 9.905, "c": 3.112}, "sites": [["Zn", "2a", 0, 0, 0], ["Pd", "2b", 0.5, 0, 0], ["Pd", "4f", 0.25, 0.25, 0.5], ["O", "4j", 0, 0.15, 0.5], ["O", "8p", 0.2085, 0.3731, 0]], "relaxed_in": "r²SCAN", "starting_structure": "a calculated one from the Open Quantum Materials Database"}, "ground_state": {"method": "r²SCAN", "program": "dft", "energy_above_hull_meV_per_atom": 0, "magnetic_order": "none"}, "notes_on_the_results": {"notes": ["The gap of these bands, 0.29 eV, is well under HSE06's with spin–orbit coupling, 1.08, so their edges may be other states than the real ones, or have other shapes."], "on_the_method": {"known_error": "These bands' gap is far from HSE06's, which our tests don't cover, and a light band's mass can then be off by a factor of two or more."}}, "run_times": {"this_property": ["r²SCAN single point with band energies, 2 runs (10 atoms, 240 k-points): 11 s (bands at 39 k-points) and 16 s (bands at 90 k-points) on 4 vCPUs (AMD EPYC).", "r²SCAN single point with band energies, 4 runs (10 atoms, 240 k-points): from 7 s (bands at 320 k-points) to 10 s (bands at 250 k-points) on 16 vCPUs (AMD EPYC), summing to 32 s.", "BoltzTraP2, band interpolation and Boltzmann transport (10 atoms, 3 bands, 628 irreducible k-points): 35 s on 4 vCPUs (AMD EPYC).", "Together these used 13 vCPU-minutes."]}}